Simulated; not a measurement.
{"formula": "Na4Al3Si3O12I", "space_group": "P-43n", "property": "orbital make-up of the electronic states", "method": {"name": "r²SCAN, with Löwdin's projections of the states", "program": "our DFT code", "known_error": "In our tests on 61 crystals, our DFT code and VASP agreed within 0.05 eV on a centre and 1 point on a share nine times in ten, but another choice of orbitals often changes a share by 10 to 60% of itself, and typically moves a centre by 0.1 eV, or by 0.3 for an early metal's d and 0.7 for a metal's p."}, "notes": ["Our DFT code projects the states on free atoms' orbitals, made orthogonal by Löwdin's method, and our own script averages over energy, so counts and shares are approximate.", "A shell's centre is the mean energy of the middle 80% of its filled states, over all its element's atoms, and its marks are the means around their 10% and 90% points. Its count includes its share of the bonds, so a formally empty shell has one too.", "What a shell has below the lowest energy that is counted, as in the 2s bands of N, O and F, is left out, so its count can be short.", "Energies are from the valence-band top, and states are counted down to −12 eV. A shell may have gaps between its marks, so its centre is a mean and needn't be a level. Weight in a distant band can pull a mark far out, and the centre too.", "The shares of the highest filled and the lowest empty state are means over any states that are degenerate with them. Those within 0.3 eV can differ, since a flatter band nearby can outweigh that state.", "These states are calculated without spin–orbit coupling, which would split I 5p.", "The remaining notes are on the crystal's structure and ground state.", "The gap in r²SCAN is typically 20 to 30% too narrow, by our tests.", "With spin–orbit coupling a gap in r²SCAN is usually too narrow, so it needn't be nearer the real one than the gap without."], "caution": "Some of these results are doubtful; see the notes after them.", "structure": {"cell": {"a": 9.005}, "sites": [["Na", "8e", 0.199, 0.199, 0.199], ["Al", "6c", 0.25, 0.5, 0], ["Si", "6d", 0.25, 0, 0.5], ["O", "24i", 0.0522, 0.3584, 0.6514], ["I", "2a", 0, 0, 0]], "relaxed_in": "r²SCAN", "starting_structure": "a measured one from the Crystallography Open Database"}, "values": {"filled_shells": {"Al 3p": {"electrons_per_atom": 0.7, "centre_eV": -3.73, "lower_mark_eV": -5.8, "upper_mark_eV": -1.6}, "Si 3p": {"electrons_per_atom": 0.9, "centre_eV": -4.25, "lower_mark_eV": -5.5, "upper_mark_eV": -2.2}, "O 2p": {"electrons_per_atom": 5.2, "centre_eV": -2.67, "lower_mark_eV": -5.7, "upper_mark_eV": -0.9}, "I 5p": {"electrons_per_atom": 5.7, "centre_eV": -0.03, "lower_mark_eV": -0.1, "upper_mark_eV": 0.0}}, "shares_within_0.3_eV_of_the_valence_band_top_percent": {"I 5p": 92, "O 2p": 4, "the rest": 4}, "shares_within_0.3_eV_of_the_conduction_band_bottom_percent": {"O 2p": 1, "Al 3p": 1, "I 5p": 1, "the rest": 97}, "shares_of_the_highest_filled_state_percent": {"I 5p": 92, "O 2p": 6, "the rest": 2}, "shares_of_the_lowest_empty_state_percent": {"the rest": 100}}, "ground_state": {"method": "r²SCAN", "program": "our DFT code", "energy_above_hull_meV_per_atom": 0, "magnetic_order": "none"}, "notes_on_the_results": {"notes": ["The rest of the states lies in shells that aren't named, such as most elements' outer s, or in no orbital, as between the atoms. At the conduction-band bottom it is so large that the named shells are a poor description. Most metals' empty p shells aren't projected on, so their neighbours' counts and shares take in part of that weight.", "The remaining notes are on the crystal's structure and ground state.", "The ground state's band edges weren't searched for again with spin–orbit coupling, so its gap with that may be too wide."]}, "run_times": {"this_property": ["Our DFT code, r²SCAN single point with density of states (46 atoms, 3×3×3 k-mesh, 6×6×6 k-mesh for the density of states): 55 s on 16 vCPUs (AMD EPYC)."]}}